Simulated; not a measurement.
{"formula": "Gd2RuO6", "space_group": "C2/c", "property": "electric field gradients and quadrupole couplings", "method": {"name": "r²SCAN", "program": "dft", "known_error": "In our tests on 74 crystals, none a known magnet or with a U, 83 quadrupole couplings lay typically 10% from the measured ones, but small ones can be far off, and in four salts with nearly degenerate d orbitals Fe's Mössbauer splittings were mostly 1.6 to 3 times too large."}, "notes": ["The gradients are for atoms at rest. Vzz is the tensor's principal value of largest size. A coupling is the size of eQVzz/h, for the isotope's tabulated quadrupole moment Q (Stone, IAEA, INDC(NDS)-0833, 2021). A site's number counts its element's sites in the structure's order.", "Spin–orbit coupling is left out, which can move the gradients at and beside Gd. In our tests it moved some heavy elements' by next to nothing, and Bi's in Bi₂Se₃ by over half.", "The gradient at Gd1, Gd2 and Gd3 is less sure than the known error says: in our tests on three metals, Gd's was 0.4 to 1.6 times the measured one.", "The gradients are those of the magnetic state, whose order, uneven filling of the orbitals or slight distortion can give a site a gradient or an asymmetry that the structure's symmetry forbids. Where it makes a site's atoms differ, the largest is given. An NQR line leaves out the hyperfine field of that order, which would split it.", "The remaining notes are on the crystal's structure and ground state.", "r²SCAN can choose the wrong magnetic order, or give one to a crystal that really has none."], "caution": "Some of these results are doubtful; see the notes after them.", "values": {"sites": {"Gd1": {"Vzz_1e21_V_per_m2": -8.93, "asymmetry": 0.34, "isotope": "155Gd", "quadrupole_coupling_size_MHz": 274, "highest_NQR_line_MHz": 140}, "Gd2": {"Vzz_1e21_V_per_m2": 18.7, "asymmetry": 0.05, "isotope": "155Gd", "quadrupole_coupling_size_MHz": 575, "highest_NQR_line_MHz": 287}, "Gd3": {"Vzz_1e21_V_per_m2": 12.9, "asymmetry": 0.83, "isotope": "155Gd", "quadrupole_coupling_size_MHz": 396, "highest_NQR_line_MHz": 219}, "Ru": {"Vzz_1e21_V_per_m2": -18.2, "asymmetry": 0.83, "isotope": "101Ru", "quadrupole_coupling_size_MHz": 202, "highest_NQR_line_MHz": 54.9}, "O1": {"Vzz_1e21_V_per_m2": 6.03, "asymmetry": 0.3, "Vzz_axis": "towards a neighbouring Ru", "isotope": "17O", "quadrupole_coupling_size_MHz": 3.73, "highest_NQR_line_MHz": 1.1}, "O2": {"Vzz_1e21_V_per_m2": 9.85, "asymmetry": 0.55, "Vzz_axis": "towards a neighbouring Ru", "isotope": "17O", "quadrupole_coupling_size_MHz": 6.1, "highest_NQR_line_MHz": 1.74}, "O3": {"Vzz_1e21_V_per_m2": 1.28, "asymmetry": 0.93, "isotope": "17O", "quadrupole_coupling_size_MHz": 0.792, "highest_NQR_line_MHz": 0.212}, "O4": {"Vzz_1e21_V_per_m2": 9.74, "asymmetry": 0.52, "Vzz_axis": "towards a neighbouring Ru", "isotope": "17O", "quadrupole_coupling_size_MHz": 6.03, "highest_NQR_line_MHz": 1.73}, "O5": {"Vzz_1e21_V_per_m2": 10.7, "asymmetry": 0.75, "Vzz_axis": "towards a neighbouring Ru", "isotope": "17O", "quadrupole_coupling_size_MHz": 6.65, "highest_NQR_line_MHz": 1.83}, "O6": {"Vzz_1e21_V_per_m2": 6.65, "asymmetry": 0.39, "Vzz_axis": "towards a neighbouring Ru", "isotope": "17O", "quadrupole_coupling_size_MHz": 4.11, "highest_NQR_line_MHz": 1.2}}}, "structure": {"cell": {"a": 16.333, "b": 11.218, "c": 5.443, "beta": 108.43}, "sites": [["Gd", "4e", 0, 0.1074, 0.25], ["Gd", "4e", 0, 0.6333, 0.25], ["Gd", "8f", 0.176, 0.1099, 0.8749], ["Ru", "8f", 0.1506, 0.3523, 0.45], ["O", "8f", 0.0738, 0.2362, 0.5872], ["O", "8f", 0.0782, 0.4646, 0.4865], ["O", "8f", 0.0929, 0.0184, 0.0716], ["O", "8f", 0.1066, 0.2797, 0.1425], ["O", "8f", 0.2298, 0.2964, 0.7378], ["O", "8f", 0.2313, 0.4476, 0.3702]], "relaxed_in": "r²SCAN", "starting_structure": "a guess, made by putting other elements into another crystal's structure, and relaxing or resizing it with learned potentials"}, "ground_state": {"method": "r²SCAN", "program": "dft", "energy_above_hull_meV_per_atom": 12, "magnetic_order": "antiferromagnetic", "kind_of_order_is_decided_in_this_method": false}, "notes_on_the_results": {"notes": ["By Löwdin's projections, O2's p orbital along the axis of Vzz holds 1.42 electrons, and the two across it 1.68 each on average; O4's p orbital along the axis of Vzz holds 1.42 electrons, and the two across it 1.68 each on average; O5's p orbital along the axis of Vzz holds 1.41 electrons, and the two across it 1.70 each on average. These counts move charge from anions to cations, so they compare only between sites with like neighbours, and to about 0.03 electron. In our tests such counts followed large changes of a gradient, but not always those of about 10%.", "Where the asymmetry is near 1, Vzz's sign and axis say little.", "The remaining notes are on the crystal's structure and ground state.", "The magnetic order is undecided, since the lowest states are too close to rank with confidence.", "Without a U, the gap in r²SCAN of a compound with moments on an open d shell can be several times too narrow.", "The ground state leaves out spin–orbit coupling, which is strong on Ru, and can change or remove the moments, and with them the order and any gap."]}, "run_times": {"this_property": ["r²SCAN single point with electric field gradients (72 atoms, 48 k-points, spin-polarised): 4.1 min on 16 vCPUs (AMD EPYC).", "r²SCAN single point (72 atoms, 48 k-points, spin-polarised): 5.8 min on 16 vCPUs (AMD EPYC).", "Together these used 2.6 vCPU-hours."]}}